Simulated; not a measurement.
{"formula": "HgCr2Se4", "space_group": "Fd-3m", "property": "sound speeds, the Debye temperature, and rough estimates of the thermal conductivity", "method": {"name": "Christoffel's equation for sound, starting from the crystal as relaxed in BEEF-vdW", "program": "VASP 6.6.1", "run_in": "BEEF-vdW", "by_quantity": ["Debye temperature, longitudinal speed of sound, transverse speed of sound: BEEF-vdW, from the elastic constants"], "in_general": "The elastic constants, from strained cells in the ground state's own method, give the speeds and the Debye temperature. Cahill's model gives the conductivity of a glass, and Slack's formula a rough one for the crystal, with no scattering calculated and the anharmonicity guessed from Poisson's ratio. In our test on 51 measured crystals, with r²SCAN's elastic constants, Slack's was typically off by a factor of 2.6, either way. The ground state's own program gives the stresses. Our own scripts fit the elastic constants to them, and apply the published formulas.", "caveats": ["The ground state's runs didn't search the filling of the open d or f shell, so a state of lower energy, perhaps with a gap, may have been missed."]}, "values": {"longitudinal_sound_speed_of_a_polycrystal_in_km/s": 3.74, "shear_sound_speed_of_a_polycrystal_in_km/s": 1.88, "Debye_mean_of_the_sound_speeds_in_km/s": 2.09, "highest_sound_speed_in_any_direction_in_km/s": 3.96, "lowest_sound_speed_in_any_direction_in_km/s": 1.5, "acoustic_impedance_of_a_polycrystal_in_MRayl": 23.2, "Debye_temperature_from_the_elastic_constants_in_K": 216, "least_lattice_thermal_conductivity_at_300_K_by_Cahill's_model_in_W/(m_K)": 0.48, "lattice_thermal_conductivity_at_300_K_by_Slack's_formula_in_W/(m_K)": null}, "structure": {"origin_choice": 2, "cell": {"a": 11}, "sites": [["Hg", "8a", 0.125, 0.125, 0.125], ["Cr", "16d", 0.5, 0.5, 0.5], ["Se", "32e", 0.2666, 0.2666, 0.2666]], "relaxed_in": "BEEF-vdW", "starting_structure": "a calculated one from the Materials Project"}, "notes_on_the_results": {"notes": ["Sound, from the elastic constants by VASP's BEEF-vdW: in a polycrystal 3.74 km/s lengthwise and 1.88 in shear, from a bulk modulus of 57.6 GPa, a shear modulus of 21.9 GPa and a density of 6.19 g/cm³. Its acoustic impedance is 23.2 MRayl.", "The three waves' speeds in km/s are 3.51, 2.19 and 2.19 along a. Over all directions they range from 1.50 to 3.96.", "Debye temperature: 216 K, from a mean speed of 2.09 km/s, which is over the single crystal's directions and weights the slowest waves most.", "Cahill's model gives 0.48 W/(m K) at 300 K for the conductivity that its lattice would have as a glass, which is roughly the least that it could have.", "In BEEF-vdW it is a metal, whose electrons carry and scatter heat, so Slack's estimate is left out."]}, "run_times": {"this_calculation": ["The learned potential PET-OMat, finite-difference Hessian to precondition DFT's relaxation, 3 runs (14 atoms): 8 to 9 s each on 4 vCPUs (Intel Xeon), summing to 25 s.", "VASP, BEEF-vdW relaxation in a fixed cell for the elastic constants, 3 runs (14 atoms, 8×8×8 k-mesh, spin-polarised): from 14 min (2 steps) to 97 min (4 steps) on 16 vCPUs (AMD EPYC), summing to 3.3 h.", "Together these used 53 vCPU-hours."]}}